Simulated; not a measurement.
{"formula": "Ra2CrNpO6", "space_group": "Fm-3m", "property": "effective masses", "method": {"name": "r²SCAN+U without spin–orbit coupling or phonons, as the bare bands' conductivity masses, averaged over each edge's carriers at 300 K", "program": "The DFT code and BoltzTraP2 26.3.1"}, "notes": ["The distance to the next band is the least at one k-point, among the states within 0.1 eV of the edge.", "The masses are averaged over magnetic domains.", "The moments are held in their order, which a real crystal may have lost at 300 K. Another order, even of nearly the same energy, can halve or double a heavy mass.", "Values are capped at 50 mₑ. A heavier mass is only rough, and the interpolation's noise can make it far too light.", "These masses can depend strongly on the U, and with the same U two codes differed by a quarter in one of our tests. Real carriers in such a crystal may hop as small polarons, which are left out.", "In reality an actinide's 5f bands are much changed by spin–orbit coupling and by correlation, which are left out, so the figures for any edge that is made of them are only a rough guide.", "The remaining notes are on the crystal's structure and ground state.", "Nearly all the compounds of Ra from which the hull is built are copies of like elements' compounds, so a missing competing phase is likelier than usual.", "A partly filled 5f shell has several states in r²SCAN, and a calculation can end in one that is up to 0.1 eV per atom above the lowest, with another gap and another ranking of the magnetic orders.", "The ground state's moments on neptunium are the spins alone, without the orbital moments that spin–orbit coupling brings. The real moments on neptunium, and their order, may be quite different, or they may vanish.", "r²SCAN puts the filled 5f levels of neptunium too high and the empty ones too low, so the real gap may be much wider than r²SCAN's, as it was by 1.5 to 2 eV in our tests of three dioxides.", "With spin–orbit coupling a gap in r²SCAN+U is usually too narrow, so it needn't be nearer the real one than the gap without.", "r²SCAN+U can choose the wrong magnetic order, or give one to a crystal that really has none."], "caution": "Some of these results are doubtful; see the notes after them.", "structure": {"cell": {"a": 8.399}, "sites": [["Ra", "8c", 0.25, 0.25, 0.25], ["Cr", "4a", 0, 0, 0], ["Np", "4b", 0.5, 0.5, 0.5], ["O", "24e", 0.2434, 0, 0]], "relaxed_in": "r²SCAN+U (U = 1 eV on Cr)", "starting_structure": "a guess, made by putting other elements into another crystal's structure, with its cell estimated from like compounds, by learned potentials and a fit to DFT's volumes"}, "values": {"electron_mass_mₑ": "over 50", "electron_density_of_states_mass_mₑ": 29, "effective_density_of_conduction_states_at_300_K_per_cm3": 4e+21, "distance_to_the_next_conduction_band_of_its_spin_eV": 0.04, "hole_mass_mₑ": 38, "hole_density_of_states_mass_mₑ": 20, "effective_density_of_valence_states_at_300_K_per_cm3": 2.2e+21, "distance_to_the_next_valence_band_of_its_spin_eV": 0.63}, "ground_state": {"method": "r²SCAN+U", "program": "dft", "energy_above_hull_meV_per_atom": 0, "magnetic_order": "antiferromagnetic"}, "notes_on_the_results": {"notes": ["Electrons: 100 mₑ in all directions. Their density-of-states mass, with all bands and valleys, is 29.3 mₑ. At the edge's own wavevector, the next band of its spin lies 0.07 eV higher. Among the states within 0.1 eV of the edge, that vertical distance falls to about 0.04 eV.", "HSE06 puts a band edge in another valley, so the masses may differ from these.", "The gap of these bands, 1.04 eV, is well under HSE06's, 3.03, so their edges may be other states than the real ones, or have other shapes.", "The magnetic cell is twice as large as the crystal's primitive cell. That folds the bands, so the next band can be the same one, brought from another wavevector.", "The remaining notes are on the crystal's structure and ground state.", "A distortion to a lower symmetry strains the crystal by up to 0.9% and shifts atoms by up to 0.03 Å, which is averaged out in the structure that is given."], "on_the_method": {"known_error": "We have no test on magnets or on bands as narrow as its electrons' and holes', whose masses depend strongly on the functional and the U, and whose real carriers often hop as small polarons."}}, "run_times": {"this_property": ["r²SCAN+U single point with band energies, 5 runs (20 atoms, 147 k-points, spin-polarised): from 88 s (bands at 1 k-point) to 6.2 min (bands at 320 k-points) on 16 vCPUs (Intel Xeon), summing to 18 min.", "BoltzTraP2, band interpolation and Boltzmann transport (20 atoms, 10 bands, 136 irreducible k-points): 4 s on 4 vCPUs (AMD EPYC).", "Together these used 4.9 vCPU-hours."]}}